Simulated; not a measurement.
{"formula": "SrPdAs2", "space_group": "Cmcm", "property": "Bader charges", "method": {"name": "r²SCAN, with Bader's analysis of the density", "program": "our DFT code", "known_error": "In our tests on over 100 crystals, our DFT code's and VASP's mean charges of an element differed by 0.01 e in the median, and by about 0.3 e at most, in perchlorates, where our DFT code's match a calculation with all the electrons."}, "notes": ["Sites are numbered by element in the order of the structure's list, and are given only where an element's atoms differ by 0.05 e or more.", "A Bader charge is not an oxidation state: in a salt it's usually smaller, and in an alloy it also counts how the atoms share the space.", "Our own script averages the atoms' charges, and gives any maximum of the density on a bond between two like atoms of a non-metal or metalloid to those atoms.", "Electrons between the atoms, as in an electride, count as an atom's unless the density has a maximum there."], "structure": {"cell": {"a": 4.508, "b": 16.925, "c": 4.641}, "sites": [["Sr", "4c", 0, 0.1059, 0.25], ["Pd", "4c", 0, 0.3168, 0.25], ["As", "4c", 0, 0.4654, 0.25], ["As", "4c", 0, 0.7473, 0.25]], "relaxed_in": "r²SCAN", "starting_structure": "a calculated one from the Alexandria database"}, "values": {"mean_charges_e": {"Sr": 1.45, "Pd": -0.4, "As": -0.52}, "charges_of_unlike_sites_e": {"As1": -0.73, "As2": -0.31}, "mean_basin_volumes_Å3": {"Sr": 19.1, "Pd": 20.1, "As": 24.7}}, "ground_state": {"method": "r²SCAN", "program": "our DFT code", "energy_above_hull_meV_per_atom": 7, "magnetic_order": "none"}, "run_times": {"this_property": ["Our DFT code, r²SCAN single point with Bader charges (8 atoms, 540 k-points): 28 s on 4 vCPUs (AMD EPYC)."]}}